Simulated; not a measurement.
{"formula": "Ba2Pd4InAs3", "space_group": "P-4m2", "property": "optical response and colour of a metal", "method": {"name": "r²SCAN", "program": "dft", "known_error": "In our tests on 21 metals, its reflectance near 633 nm missed the measured one by 4 percentage points in the median, but by 19 to 28 in copper, TiN and AuAl₂, and in an earlier test by 38 in VN."}, "notes": ["The spectrum is that of independent particles, without local fields or spin–orbit coupling. The free electrons' damping isn't calculated, but taken as 0.1 eV. The transitions between bands are smeared by 0.1 eV, and their lifetimes, which would smooth peaks and dips, are left out.", "A reflectance is a flat surface's at normal incidence, and the colour is that of its mirror reflection in daylight. They and ε are means over polarisations. The film is free-standing and has that mean ε, and the sunlight is AM1.5G. The sphere is far smaller than the wavelength, and a value for a range is a mean over photon energy. The dip is the lowest clear local minimum from 390 to 750 nm, and its place is only rough.", "The lowest plasmon is taken as the first energy at which ε₁ rises through zero with an ε₂ under 2, or under 5 if that zero is sharp. The strongest peak of energy loss can lie far higher. Over 8 eV ε₁ often grazes zero, so the plasmon can be many eV wide, and another zero could have counted. Its energy hasn't been tested against measurement."], "structure": {"cell": {"a": 4.543, "c": 10.568}, "sites": [["Ba", "2g", 0, 0.5, 0.2411], ["Pd", "1a", 0, 0, 0], ["Pd", "1b", 0.5, 0.5, 0], ["Pd", "2g", 0, 0.5, 0.6368], ["In", "1c", 0.5, 0.5, 0.5], ["As", "1d", 0, 0, 0.5], ["As", "2g", 0, 0.5, 0.8805]], "relaxed_in": "r²SCAN", "starting_structure": "a calculated one from the Alexandria database"}, "values": {"unscreened_plasma_energy_of_free_electrons_eV": 3.8, "least_unscreened_plasma_energy_over_polarisations_eV": 2.39, "polarisation_of_plasmon_and_onset": "across c", "lowest_plasmon_eV": 12.3, "interband_onset_eV": null, "reflectance_percent": {"450 nm": 25, "550 nm": 52, "633 nm": 59, "650 nm": 59}, "permittivity_at_633_nm": {"ε1": -6.0, "ε2": 10}, "dip_in_reflectance": {"wavelength_nm": 470, "reflectance_percent": 24}, "interband_ε2": {"0.5 eV": 76, "0.75 eV": 40, "1 eV": 19, "1.25 eV": 18, "1.5 eV": 18, "2 eV": 9.5, "3 eV": 6.9, "5 eV": 6.5}, "plasmonic_quality_−ε1/ε2_at_633_nm": 0.58, "colour_CIELAB": {"L*": 76, "a*": 2, "b*": 30, "C*": 30}, "sunlight_absorbed_by_an_opaque_piece_percent": 44, "daylight_through_a_10_nm_film_percent": 51, "width_of_hyperbolic_range_eV": 0.0, "absorption_of_a_small_sphere_in_water_um2_per_um3": {"400 to 700 nm": 27, "700 to 1350 nm": 7.6}, "mean_interband_ε2_from_800_to_2500_nm": 30}, "ground_state": {"method": "r²SCAN", "program": "dft", "energy_above_hull_meV_per_atom": 74, "magnetic_order": "none"}, "notes_on_the_results": {"notes": ["The free electrons' plasma energy is 3.80 eV (4.3 across c and 2.4 along c). The plasmon is given for light polarised across c, where the crystal conducts best. That polarisation's ε₁ first rises through zero at 2.51 eV, but with an ε₂ of 5.4 that is too damped to count as a plasmon. The lowest zero that is sharp, or has little loss, is the plasmon at 12.30 eV. By axis, the lowest plasmons are: none under 8 eV (a zero at 2.51 eV is too damped) across c and 2.48 eV along c.", "Up to 8 eV, the mean ε₂ of the transitions between bands has a local peak of 8.8 at 3.3 eV. For light polarised across c, the ε₂ of the transitions between bands is already over 1 at 0.3 eV, the lowest energy that is looked at, so no onset is given. A clear window, in which it stays under 1 just above the plasmon, is looked for only where the plasmon lies under 5 eV.", "At 633 nm, depending on the polarisation, it reflects 57% across c and 63% along c, a contrast of 7 points by the unrounded values.", "Between 0.5 and 5 eV, a small sphere of it in water absorbs with its most prominent peak at 2.33 eV, where its cross-section for each volume is 49 μm² per μm³ and ε is −2.4 + 3.3i for the polarisation that absorbs most. The sphere's plasmon needs ε₁ near −3.5 and a small ε₂.", "From 5.92 eV to 6.24 eV, ε₁ is negative for one polarisation and positive for another. But to count as hyperbolic it has to be larger in size than ε₂ in both, and no such range is 0.05 eV wide. Within that stretch it comes nearest at 6.08 eV, where ε is 0.96 + 5.4i across c and −0.39 + 5.6i along c."]}, "run_times": {"this_property": ["r²SCAN single point with independent-particle optics (10 atoms, 256 k-points, 128-point k-mesh for the optics, 170 bands, k·p interpolation between the k-points): 4.0 min on 4 vCPUs (Intel Xeon)."]}}